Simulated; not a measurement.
{"formula": "SmTb2YN4", "space_group": "P2/m", "property": "refractive index and optical absorption", "method": {"name": "r²SCAN by independent particles, moved to HSE06's gap, without excitons, local fields, phonons or spin–orbit coupling", "program": "our DFT code", "known_error": "We have no test with 4f electrons held in the core, and in our tests on 54 other crystals with direct gaps over 1.2 eV, it missed the refractive index measured below the gap by 3% on average."}, "notes": ["The onsets share the error of HSE06's gap. In our tests on six semiconductors with 4f electrons in the core, HSE06's gap was narrower than the measured one, mostly an edge of absorption, by 0.35 eV on average and by up to 0.6.", "The remaining notes are on the crystal's structure and ground state.", "Sm and Tb are calculated as trivalent, with their 4f electrons held in the core, so those moments and levels are left out. Their PAW files are pslibrary's, regenerated with an added f projector that was set by agreement with VASP.", "Sm's empty 4f level may really lie below the conduction band, and narrow the gap."], "caution": "Some of these results are doubtful; see the notes after them.", "values": {"refractive_index_at_long_wavelengths": 3.2, "electronic_permittivity": 10.3, "refractive_index_at_589_nm": 2.86, "birefringence_at_long_wavelengths": 0.011, "birefringence_at_589_nm": 0.002, "abbe_number": null, "onset_of_direct_absorption_at_1_per_μm_eV": 1.0, "onset_above_band_gap_eV": 0.19, "onset_of_direct_absorption_at_10_per_μm_eV": 1.22, "direct_absorption_at_589_nm_per_μm": 22, "efficiency_of_an_ideal_solar_cell_0.5_μm_thick_by_direct_absorption_percent": 24.0}, "structure": {"cell": {"a": 6.065, "b": 3.501, "c": 6.065, "beta": 109.47}, "sites": [["Sm", "1a", 0, 0, 0], ["Tb", "1e", 0.5, 0.5, 0], ["Tb", "1g", 0.5, 0, 0.5], ["Y", "1f", 0, 0.5, 0.5], ["N", "2m", 0.2511, 0, 0.7475], ["N", "2n", 0.2534, 0.5, 0.2541]], "relaxed_in": "r²SCAN", "starting_structure": "a calculated one from the Alexandria database"}, "ground_state": {"method": "r²SCAN", "program": "our DFT code", "energy_above_hull_meV_per_atom": 7, "magnetic_order_without_4f_moments": "none"}, "notes_on_the_results": {"notes": ["Every transition is moved up by 0.48 eV, which makes the least direct gap 0.81 eV, as in HSE06. That is also its band gap.", "The transition across r²SCAN's least direct gap, at Γ, is weak: its Kane energy 2|p|²/m is 0.16 eV, as a mean over polarisations. That is summed over the 3 transitions within about 0.03 eV of the lowest. The first transition at that point whose mean Kane energy is 1 eV or more lies 0.34 eV higher.", "The polarisations' onsets lie close together: their spread, from where one reaches 1 per μm to where all do, is 0.07 eV.", "Up to 8 eV, the mean ε₂, smoothed by 0.1 eV, has a peak of 6.8 at 1.5 eV.", "Light of 589 nm lies above the direct gap, so the index there is the real part of a complex one, which we haven't tested and which can change fast with the wavelength. The mean index doesn't rise from 656 nm to 486, where it is 2.97 and 2.68, so it has no Abbe number.", "Sunlight (AM1.5G) offers 54.1 mA/cm² above the band gap of 0.81 eV, of which a film 500 nm thick on a mirror, with no reflection at its front, absorbs 50.1. With only the radiative loss of a perfect absorber with that gap, a film's efficiency would be 24.0%. That is as uncertain as the absorption near the edge.", "The shift exceeds the gap that it corrects, so the strength of the absorption near the edge is uncertain. The 4f electrons of Sm and Tb are held in the core, so every transition from or to them is missing, and the real crystal can absorb light below these onsets.", "The remaining notes are on the crystal's structure and ground state.", "In r²SCAN, a gap as narrow as this crystal's is often half the real one, or less."]}, "run_times": {"this_property": ["Our DFT code, HSE06 single point with band energies (8 atoms, 128 k-points, bands at 1 k-point): 97 s on 16 vCPUs (Intel Xeon).", "Our DFT code, r²SCAN single point with independent-particle optics (8 atoms, 250 k-points, 78 bands, k·p interpolation between the k-points): 86 s on 4 vCPUs (Intel Xeon).", "Our DFT code, r²SCAN single point with independent-particle optics (8 atoms, 250 k-points, 1 k-point for the optics, 31 empty bands): 24 s on 4 vCPUs (Intel Xeon).", "Together these used 33 vCPU-minutes."]}}